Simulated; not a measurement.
{"formula": "LaYScZn", "space_group": "P4mm", "property": "altermagnetism and spin splitting", "method": {"name": "r²SCAN", "program": "dft", "known_error": "Its classing of a given order agreed with a second analysis for all 137 antiferromagnets in our tests, so it is as sure as the calculated order and structure."}, "caution": "The crystal's structure or ground state is in some doubt; see the notes after the results.", "structure": {"cell": {"a": 3.545, "c": 8.474}, "sites": [["La", "1a", 0, 0, 0], ["Y", "1b", 0.5, 0.5, 0.3173], ["Sc", "1b", 0.5, 0.5, 0.7096], ["Zn", "1a", 0, 0, 0.5358]], "relaxed_in": "r²SCAN", "starting_structure": "a calculated one from the Alexandria database"}, "values": {"is_altermagnet": false, "largest_spin_moment_within_a_sphere_μB": 0.38}, "ground_state": {"method": "r²SCAN", "program": "dft", "energy_above_hull_meV_per_atom": 53, "magnetic_order": "antiferromagnetic"}, "notes_on_the_results": {"notes": ["In the calculated order, spins are parallel out to 5.01 Å, and opposed in all of the Sc–Y pairs at 5.15 Å and in none at 6.02 Å. The real crystal's pattern can be another.", "It isn't an altermagnet, since a translation takes one spin's atoms to the other's, which makes the two spins' bands the same at every k-point. None of the orders that were searched is one.", "The remaining notes are on the crystal's structure and ground state.", "DFT often gives a metal weak moments that the real one lacks, so this one's may not be real."]}}